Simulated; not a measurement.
{"formula": "Ac2ScVO6", "space_group": "P2_1/c", "property": "orbital make-up of the electronic states", "method": {"name": "r²SCAN+U (U = 1 eV on V), with Löwdin's projections of the states", "program": "our DFT code", "known_error": "In our tests on eleven compounds of Cr to Ni, VASP's U, which acts on other orbitals than our DFT code's, gave the d states 1 to 9 points more of the valence edge, in one made the lowest empty state another band's, and moved the d states' centre up by up to 0.4 eV and the anion's p down by up to 0.6 in the five where those were compared, while another choice of orbitals often changes a share by 10 to 60% of itself."}, "notes": ["Our DFT code projects the states on free atoms' orbitals, made orthogonal by Löwdin's method, and our own script averages over energy, so counts and shares are approximate.", "A shell's centre is the mean energy of the middle 80% of its filled states, over all its element's atoms, and its marks are the means around their 10% and 90% points. Its count includes its share of the bonds, so a formally empty shell has one too.", "What a shell has below the lowest energy that is counted, as in the 2s bands of N, O and F, is left out, so its count can be short.", "Energies are from the valence-band top, and states are counted down to −12 eV. A shell may have gaps between its marks, so its centre is a mean and needn't be a level. Weight in a distant band can pull a mark far out, and the centre too.", "The U lowers the filled states of the shell that it acts on and raises the empty ones, so these figures depend on its size.", "The shares of the highest filled and the lowest empty state are means over any states that are degenerate with them. Those within 0.3 eV can differ, since a flatter band nearby can outweigh that state.", "The rest of the states lies in shells that aren't named, such as most elements' outer s, or in no orbital, as between the atoms. Most metals' empty p shells aren't projected on, so their neighbours' counts and shares take in part of that weight.", "The d shells of Sc and Ac are wide enough to take in part of the neighbours' states, so their weight in the filled states can be too high.", "The f shell of Ac is empty in the free atom, so its count is mixed in from other states, and its weight in the filled states depends much on the projection.", "The values leave out spin–orbit coupling.", "The remaining notes are on the crystal's structure and ground state.", "In our tests on oxides, the gap in r²SCAN with a U missed measured ones by 0.5 eV on average, and was about as often too wide as too narrow.", "r²SCAN+U can choose the wrong magnetic order, or give one to a crystal that really has none."], "caution": "The crystal's structure or ground state is in some doubt; see the notes after the results.", "structure": {"cell": {"a": 5.703, "b": 5.686, "c": 9.976, "beta": 124.78}, "sites": [["Sc", "2a", 0, 0, 0], ["Ac", "4e", 0.2539, 0.0239, 0.7505], ["V", "2d", 0.5, 0, 0.5], ["O", "4e", 0.1873, 0.01, 0.2505], ["O", "4e", 0.2599, 0.7152, 0.0328], ["O", "4e", 0.3183, 0.2255, 0.0331]], "relaxed_in": "r²SCAN+U (U = 1 eV on V)", "starting_structure": "a calculated one from the Alexandria database"}, "values": {"filled_shells": {"Sc 3d": {"electrons_per_atom": 1.2, "centre_eV": -4.3, "lower_mark_eV": -5.4, "upper_mark_eV": -2.7}, "Ac 6d": {"electrons_per_atom": 1.1, "centre_eV": -4.25, "lower_mark_eV": -5.4, "upper_mark_eV": -2.7}, "Ac 5f": {"electrons_per_atom": 0.4, "centre_eV": -3.7, "lower_mark_eV": -5.3, "upper_mark_eV": -2.5}, "V 3d": {"electrons_per_atom": 3.1, "centre_eV": -2.25, "lower_mark_eV": -5.1, "upper_mark_eV": 0.0}, "O 2p": {"electrons_per_atom": 4.8, "centre_eV": -3.73, "lower_mark_eV": -5.2, "upper_mark_eV": -2.4}}, "shares_within_0.3_eV_of_the_valence_band_top_percent": {"V 3d": 74, "O 2p": 19, "Ac 6d": 2, "Sc 3d": 2, "Ac 5f": 1, "the rest": 1}, "shares_within_0.3_eV_of_the_conduction_band_bottom_percent": {"V 3d": 79, "Sc 3d": 8, "O 2p": 7, "Ac 6d": 3, "Ac 5f": 1, "the rest": 1}, "shares_of_the_highest_filled_state_percent": {"V 3d": 74, "O 2p": 21, "Ac 6d": 3, "Ac 5f": 1, "the rest": 1}, "shares_of_the_lowest_empty_state_percent": {"V 3d": 78, "Sc 3d": 12, "O 2p": 4, "Ac 6d": 3, "Ac 5f": 1, "the rest": 1}}, "ground_state": {"method": "r²SCAN+U", "program": "our DFT code", "energy_above_hull_meV_per_atom": 5, "magnetic_order": "antiferromagnetic"}, "notes_on_the_results": {"notes": ["The remaining notes are on the crystal's structure and ground state.", "The electrons with a U may settle in several states, and this is the lowest that a search found in this cell."]}, "run_times": {"this_property": ["Our DFT code, r²SCAN+U single point with density of states (20 atoms, 75 k-points, 700-point k-mesh for the density of states, spin-polarised): 5.3 min on 16 vCPUs (Intel Xeon)."]}}